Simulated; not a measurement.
{"formula": "KMnVTe3", "space_group": "P2_1/m", "property": "Bader charges", "method": {"name": "r²SCAN+rVV10, with Bader's analysis of the density", "program": "our DFT code", "known_error": "In our tests on over 100 crystals, our DFT code's and VASP's mean charges of an element differed by 0.01 e in the median, and by about 0.3 e at most, in perchlorates, where our DFT code's match a calculation with all the electrons."}, "notes": ["Sites are numbered by element in the order of the structure's list, and are given only where an element's atoms differ by 0.05 e or more.", "A Bader charge is not an oxidation state: in a salt it's usually smaller, and in an alloy it also counts how the atoms share the space.", "Our own script averages the atoms' charges, and gives any maximum of the density on a bond between two like atoms of a non-metal or metalloid to those atoms.", "The values leave out spin–orbit coupling.", "The remaining notes are on the crystal's structure and ground state.", "r²SCAN+rVV10 can choose the wrong magnetic order, or give one to a crystal that really has none."], "caution": "The crystal's structure or ground state is in some doubt; see the notes after the results.", "structure": {"cell": {"a": 9.042, "b": 4.166, "c": 10.805, "beta": 119.26}, "sites": [["K", "2e", 0.0457, 0.25, 0.2482], ["Mn", "2e", 0.5255, 0.25, 0.6065], ["V", "2e", 0.4732, 0.25, 0.122], ["Te", "2e", 0.3039, 0.25, 0.841], ["Te", "2e", 0.6883, 0.25, 0.4514], ["Te", "2e", 0.7429, 0.25, 0.8796]], "relaxed_in": "r²SCAN+rVV10", "starting_structure": "a calculated one from the Alexandria database"}, "values": {"mean_charges_e": {"K": 0.8, "Mn": 0.82, "V": 1.18, "Te": -0.93}, "charges_of_unlike_sites_e": {"Te1": -0.85, "Te2": -0.97, "Te3": -0.98}, "mean_basin_volumes_Å3": {"K": 22.1, "Mn": 14.9, "V": 12.7, "Te": 42.2}}, "ground_state": {"method": "r²SCAN+rVV10", "program": "our DFT code", "energy_above_hull_meV_per_atom": 37, "magnetic_order": "antiferromagnetic"}, "notes_on_the_results": {"notes": ["The remaining notes are on the crystal's structure and ground state.", "The crystal's relaxation moved far from the starting structure.", "The ground state's band edges weren't searched for again with spin–orbit coupling, so its gap with that may be too wide.", "Calculated moments can open a gap as narrow as this crystal's in one that is really a metal, as r²SCAN's do in TaSe₂, though a real gap may also be wider."]}, "run_times": {"this_property": ["Our DFT code, r²SCAN+rVV10 single point with Bader charges (24 atoms, 60 k-points, spin-polarised): 80 s on 16 vCPUs (Intel Xeon)."]}}